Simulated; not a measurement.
{"formula": "CaThBr6", "space_group": "C2/m", "property": "refractive index and optical absorption", "method": {"name": "r²SCAN+rVV10 by independent particles, moved to HSE06's gap, without excitons, local fields, phonons or spin–orbit coupling", "program": "dft", "known_error": "In our tests on 54 crystals with direct gaps over 1.2 eV, it missed the refractive index measured below the gap by 3% on average, while Abbe numbers were about a quarter too high, and absorption near the edge was often only half the measured."}, "notes": ["Local fields would lower the index and the absorption most for light polarised perpendicular to its layers. In our tests on four layered semiconductors, that index less the one within the layers was 0.2 to 0.6 too high, so a large birefringence may be half the real one, and a small one many times too small or of the wrong sign.", "The onsets rest on HSE06's gap, which is too narrow in such halides, and leave out excitons, which lower a real edge and so take back part of that error. In our tests on five, that gap lay from 1.5 eV under the measured edge of absorption to 0.3 above it.", "Coordinates of k are in the reciprocal axes of the conventional cell.", "The remaining notes are on the crystal's structure and ground state.", "The gap of a halide in r²SCAN+rVV10 is typically 25 to 35% too narrow, by our tests.", "With spin–orbit coupling a gap in r²SCAN+rVV10 is usually too narrow, so it needn't be nearer the real one than the gap without."], "values": {"refractive_index_at_long_wavelengths": 1.86, "electronic_permittivity": 3.46, "refractive_index_at_589_nm": 1.91, "refractive_index_at_589_nm_by_polarisation": {"along b": 1.88, "at 39° from c": 1.92, "at 22° from a": 1.92}, "birefringence_at_long_wavelengths": 0.038, "birefringence_at_589_nm": 0.042, "abbe_number": 27, "onset_of_direct_absorption_at_1_per_μm_eV": 5.03, "onset_above_band_gap_eV": 0.22, "onset_of_direct_absorption_at_10_per_μm_eV": 5.16, "direct_absorption_at_589_nm_per_μm": 0, "efficiency_of_an_ideal_solar_cell_0.5_μm_thick_by_direct_absorption_percent": 0.0}, "structure": {"cell": {"a": 7.097, "b": 11.73, "c": 7.089, "beta": 107.04}, "sites": [["Ca", "2a", 0, 0, 0], ["Th", "2d", 0, 0.5, 0.5], ["Br", "4i", 0.249, 0, 0.7438], ["Br", "8j", 0.2449, 0.3342, 0.7496]], "relaxed_in": "r²SCAN+rVV10", "starting_structure": "a calculated one from the Alexandria database"}, "ground_state": {"method": "r²SCAN+rVV10", "program": "dft", "energy_above_hull_meV_per_atom": 53, "magnetic_order": "none"}, "notes_on_the_results": {"notes": ["Every transition is moved up by 0.72 eV, which makes the least direct gap 4.94 eV, as in HSE06. The band gap in HSE06 is 4.81 eV, and without phonons nothing is absorbed between the two.", "The transition across r²SCAN+rVV10's least direct gap, at a point near k = (0.33, 0.99, −0.42), is forbidden or nearly so: its Kane energy 2|p|²/m is under 0.01 eV. The first transition at that point whose mean Kane energy is 1 eV or more lies 0.77 eV higher.", "The polarisations' onsets lie close together: their spread, from where one reaches 1 per μm to where all do, is 0.06 eV.", "Up to 12 eV, the mean ε₂, smoothed by 0.1 eV, has peaks of 6.0 at 6.2 eV and 4.8 at 9.0 eV.", "The remaining notes are on the crystal's structure and ground state.", "Another structure of this formula, one from the Materials Project in space group Pmma, lies 10 meV per atom below the crystal."]}, "run_times": {"this_property": ["HSE06 single point with band energies (8 atoms, 3×3×3 k-mesh, bands at 9 k-points): 20 s on 16 vCPUs (Intel Xeon).", "r²SCAN+rVV10 single point with independent-particle optics (8 atoms, 63 k-points, 98 bands, k·p interpolation between the k-points): 99 s on 4 vCPUs (Intel Xeon).", "r²SCAN+rVV10 single point with independent-particle optics (8 atoms, 63 k-points, 1 k-point for the optics, 40 empty bands): 45 s on 4 vCPUs (Intel Xeon).", "Together these used 15 vCPU-minutes."]}}